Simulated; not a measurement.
{"material": "amorphous Si₀.₆La₀.₄O₁.₈ on InGaAs₂", "family": "amorphous insulators on silicon, germanium and other cubic channels", "design": {"channel": "InGaAs2", "host": "Si", "guest": "La", "share": 0.4, "nitrogen": 0}, "what": "band alignment of amorphous Si₀.₆La₀.₄O₁.₈ and InGaAs₂(001), as the mean of 10 stacks", "method": "A stack is periodic, with two abrupt interfaces on InGaAs₂(001), and has no native oxide, interlayer, hydrogen or fixed charge. Both of the channel's faces end in Ga and In. The insulator has just enough extra anions to take the electrons of the faces' cut bonds. The channel is an unstrained, ordered cell of eight atoms, and not a random alloy. The insulator was melted and quenched between the faces by the learned potential PET-MAD, with every mass set to 25 u, under restraints that keep the channel whole, its back bonds free of anions, the anions apart and the film unpolarised. Then r²SCAN relaxed it for up to about eight steps at one k-point, with the channel's inner planes held, and lined up the two sides by the potentials at their atoms. The insulator's edges are medians over 6 cells of the glass alone, which PET-MAD quenched and r²SCAN relaxed. They are from PBE0 with 1/ε∞ of exact exchange, in one snapshot of PET-MAD's zero-point and 300 K vibrations. The channel's edges are HSE06's at r²SCAN's lattice, with the valence edge raised as spin–orbit coupling raises r²SCAN's. The code is our DFT code, but for the channel's lattice and spin–orbit shift and the glass's ε∞, which are VASP's. The optical permittivity is from r²SCAN in VASP.", "check_against_measurements": {"summary": "This method failed its check, against internal photoemission from one group on 12 channels and photoemission from seven groups on silicon. Between channels, a change in the insulator's conduction edge over the channel's valence edge was 0.68 eV off (root mean square), where 0.5 was allowed and predicting no change gives 0.70. A change of insulator was 0.69 eV off for electrons, against 0.64, and 0.87 for holes, against 0.92. Without silica, both were about twice as far off as predicting no change. Against internal photoemission, the conduction edges of insulators other than silica lay 0.5 eV too low on silicon, on average, and 0.5 eV too high on germanium. Barriers for holes were 0.7 eV too high on average, and Al₂O₃'s and HfO₂'s on silicon 0.9 to 2.3 eV too high. Nine of the alloy channels weren't compared, SiGe among them. The channel's gap, which the barrier for electrons subtracts, is unchecked, as are the density, the permittivity and the bonds.", "properties": {}}, "caveats": ["The potential feels no long-range field, and it sets where the ions near the interface end up, and so the interface's dipole. Melting eight pairs again in r²SCAN moved their mean barriers by up to 0.7 eV, and the standard errors leave that out.", "A stack has a gap if r²SCAN gives it over 0.3 eV at its one k-point. The others are averaged in, and the mean is unsound if they are the majority.", "By our own rule, a cell is partly crystallised if its cations' strongest Bragg peak is over half a perfect crystal's. Glassy ones have 0.15 to 0.4 of it, and some lie between.", "The hybrid's gaps of these glasses can miss those of real films by about 2 eV either way. Silica's is 9.9 eV against a measured 8.9 (Afanas'ev and Stesmans, 2000)."], "percent_of_stacks_with_a_gap": 100.0, "channel_gap_ev": 0.52, "values": {"electron_barrier_ev": 3.786, "hole_barrier_ev": 3.048, "insulator_gap_ev": 7.354, "density_g_cm3": 4.076, "optical_permittivity": 2.962}, "standard_errors_of_sampling": {"electron_barrier_ev": 0.125, "hole_barrier_ev": 0.124, "insulator_gap_ev": 0.047, "density_g_cm3": 0.04, "optical_permittivity": 0.028}, "standard_deviation_between_stacks_ev": 0.332, "with_the_glass_edges_from": {"r2scan": {"electron_barrier_ev": 2.829, "hole_barrier_ev": 1.495}, "hse06": {"electron_barrier_ev": 3.278, "hole_barrier_ev": 2.243}, "dielectric_dependent_pbe0_at_rest": {"electron_barrier_ev": 3.915, "hole_barrier_ev": 3.186}}, "partly_crystallised_but_counted_with_the_rest": {"stacks": "0 of 10", "cells_of_the_glass": "0 of 6"}, "definitions": "The barrier for holes is the channel's valence edge less the insulator's, and that for electrons is the insulator's conduction edge less the channel's. By our own rule, the glass's valence edge passes over one filled level for every 20 anions, which in oxides usually puts it 0.2 to 0.7 eV under the highest, and with nitrogen can put it further. Its conduction edge passes over up to as many empty levels that are spread over fewer than ten atoms.", "run_times": ["r²SCAN and HSE06 on the channel's crystal in our DFT code (8 atoms): 279 s on 16 vCPUs (AMD EPYC).", "melt, quench and vibrations of the glass with PET-MAD, 6 runs (112 atoms): 1,949 to 2,708 s each on 4 vCPUs (AMD EPYC).", "r²SCAN relaxation of the glass in our DFT code, 6 runs (112 atoms): 209 to 543 s each on 16 vCPUs (AMD EPYC).", "levels of the glass in our DFT code, once with HSE06 and twice with dielectric-dependent PBE0, 6 runs (112 atoms): 307 to 638 s each on 16 vCPUs (AMD EPYC).", "melt and quench of the insulator on the channel with PET-MAD, 10 runs (240 atoms): 573 to 1,141 s each on 16 vCPUs (AMD EPYC, Intel Xeon).", "r²SCAN relaxation of the stack in our DFT code, 10 runs (240 atoms): 208 to 1,021 s each on 16 vCPUs (AMD EPYC, Intel Xeon)."]}